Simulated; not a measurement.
{"formula": "Fe(SeO4)F", "space_group": "P-1", "property": "lattice thermal conductivity", "of": {"temperature_K": 300}, "method": {"name": "the phonons' Boltzmann equation with three-phonon, four-phonon and isotope scattering but none by spins, and wave-like tunnelling between branches, on forces from r²SCAN+U", "program": "The DFT code, phono3py 4.13 and FourPhonon 1.3, with our own scripts for the force constants", "known_error": "In our test of r²SCAN near 300 K on 44 crystals that are bonded in three dimensions, it lay typically 13% above single crystals' measured values and 50% above polycrystals', and one in ten was off by a factor of 2. None of those was a metal or a magnet, or held hydrogen."}, "notes": ["The crystal is taken as perfectly ordered, and any mixing of its elements on one kind of site, as in a solid solution, would usually lower the conductivity, and greatly if their masses differ widely.", "The conductivity is a mean over directions, for the perfect lattice as it is at 0 K, whether or not that survives to this temperature.", "The force constants were fitted to the forces in 70 randomly displaced supercells, with Born charges found by perturbation theory with PBEsol+U, on the crystal as relaxed in that, with a U of 3.5 eV on Fe.", "The forces are those of the antiferromagnetic state that was calculated, at 0 K. Heat that the spins carry is left out, and so is their scattering of phonons. That scattering would lower the lattice's part, above all where the spins are disordered. In our test at 300 K, MnF₂, MnO and MnTe, and NiO and Fe₂O₃ with a U, came out at 0.7 to 1.4 times their measured conductivities, but Cr₂O₃ at 3.4 times.", "The strongest bonds set the cubic forces' share, which says little of a loosely held atom.", "The carriers' medians are weighted by the heat that each mode carries, and that of the free path needn't be the product of the other two. These medians follow whichever modes still carry the heat, so more scattering can raise them.", "Branches are counted from the lowest at each wavevector.", "The phonons' mesh has 567 wavevectors, and a listed mode's share of the heat is that of all its equivalent wavevectors together. The modes nearest Γ also stand for the longer waves that the mesh misses, so their shares, and those of the lowest frequencies, depend on the mesh. The four-phonon rates are sampled at random, so the lifetime and share of a mode that is scattered mostly that way can be far off.", "Tunnelling between branches is in the conductivity, and is left out of the shares of the heat and of the medians.", "An element's sites are numbered in the order in which the structure lists them.", "The heat capacity and the diffusivity too are the vibrations' alone.", "Wavevectors q are in the reciprocal axes of the conventional cell.", "The remaining notes are on the crystal's structure and ground state.", "In our tests on oxides, the gap in r²SCAN with a U missed measured ones by 0.5 eV on average, and was about as often too wide as too narrow.", "r²SCAN+U can choose the wrong magnetic order, or give one to a crystal that really has none."], "caution": "The crystal's structure or ground state is in some doubt; see the notes after the results.", "structure": {"cell": {"a": 5.385, "b": 5.336, "c": 7.593, "alpha": 66.85, "beta": 68.21, "gamma": 82.11}, "sites": [["Fe", "1a", 0, 0, 0], ["Fe", "1g", 0, 0.5, 0.5], ["Se", "2i", 0.3584, 0.0596, 0.2644], ["O", "2i", 0.2216, 0.1941, 0.439], ["O", "2i", 0.3268, 0.8444, 0.8442], ["O", "2i", 0.2182, 0.1719, 0.0882], ["O", "2i", 0.3353, 0.7257, 0.3789], ["F", "2i", 0.0423, 0.3386, 0.7651]], "relaxed_in": "r²SCAN+U (U = 2.5 eV on Fe)", "starting_structure": "a calculated one from the Open Quantum Materials Database"}, "values": {"conductivity_W_per_m_K": 3.8, "conductivity_by_axis_W_per_m_K": {"a": 3.5, "b": 3.4, "c": 3.8}, "principal_conductivities_W_per_m_K": [3.0, 3.9, 4.6], "isotopically_pure_conductivity_W_per_m_K": 3.8, "conductivity_in_100_nm_grains_W_per_m_K": 3.0, "conductivity_by_axis_within_one_100_nm_grain_W_per_m_K": {"a": 2.8, "b": 2.6, "c": 3.0}, "frequency_below_which_heat_is_carried_in_100_nm_grains_cm-1": {"50%": 69, "90%": 268}, "percent_of_heat_by_the_lowest_three_branches_in_100_nm_grains": 66, "lattice_thermal_diffusivity_mm2_per_s": 1.7, "isochoric_heat_capacity_MJ_per_m3_K": 2.31, "heat_carriers": {"median_free_path_nm": 20, "median_speed_km_per_s": 2.7, "median_lifetime_ps": 6.7, "percent_of_heat_capacity_that_carries_half_the_heat": 1.2}, "frequency_below_which_heat_is_carried_cm-1": {"50%": 59, "90%": 233}, "percent_of_heat_by_frequency_cm-1": {"0 to 50": 41, "50 to 100": 34, "100 to 150": 9, "150 to 200": 4, "200 to 250": 3, "250 to 300": 3, "300 to 350": 2, "over 350": 4}, "percent_of_heat_by_branch": {"1": 23, "2": 30, "3": 21, "4": 3, "5": 2, "6": 2, "7 to 42": 19}, "modes_that_carry_the_most_heat": [{"branch": 3, "at": "q = (0, 0, 1/7)", "equivalent_wavevectors": 2, "frequency_cm-1": 40, "speed_km_per_s": 5.3, "lifetime_ps": 25, "percent_of_heat": 2.7}, {"branch": 3, "at": "q = (0, 1/9, −2/63)", "equivalent_wavevectors": 2, "frequency_cm-1": 44, "speed_km_per_s": 5.2, "lifetime_ps": 22, "percent_of_heat": 2.4}, {"branch": 2, "at": "q = (0, 1/9, 1/9)", "equivalent_wavevectors": 2, "frequency_cm-1": 23, "speed_km_per_s": 3.0, "lifetime_ps": 65, "percent_of_heat": 2.4}, {"branch": 2, "at": "q = (0, 0, 1/7)", "equivalent_wavevectors": 2, "frequency_cm-1": 27, "speed_km_per_s": 4.2, "lifetime_ps": 27, "percent_of_heat": 1.8}, {"branch": 3, "at": "q = (1/9, 0, 1/7)", "equivalent_wavevectors": 2, "frequency_cm-1": 44, "speed_km_per_s": 5.0, "lifetime_ps": 16, "percent_of_heat": 1.7}, {"branch": 1, "at": "q = (1/9, 0, 0)", "equivalent_wavevectors": 2, "frequency_cm-1": 14, "speed_km_per_s": 2.9, "lifetime_ps": 46, "percent_of_heat": 1.6}, {"branch": 2, "at": "q = (1/9, 1/9, 1/9)", "equivalent_wavevectors": 2, "frequency_cm-1": 29, "speed_km_per_s": 3.0, "lifetime_ps": 39, "percent_of_heat": 1.4}, {"branch": 3, "at": "q = (1/9, 0, 0)", "equivalent_wavevectors": 2, "frequency_cm-1": 44, "speed_km_per_s": 5.8, "lifetime_ps": 9.7, "percent_of_heat": 1.3}], "heat_capacity_weighted_anharmonic_linewidth_percent_of_frequency": 2.5, "cubic_forces_at_classical_thermal_displacements_percent_of_harmonic": 16, "four_phonon_percent_of_heat_carrying_phonons_scattering": 18, "tunnelling_percent_of_conductivity": 10}, "ground_state": {"method": "r²SCAN+U", "program": "dft", "energy_above_hull_meV_per_atom": 0, "magnetic_order": "antiferromagnetic"}, "notes_on_the_results": {"notes": ["The direction of the lowest principal value lies 37° from b.", "The conductivity would be 25% higher without four-phonon scattering, and unchanged in the relaxation-time approximation.", "Our own correction for the longest sound waves, which phono3py's mesh samples poorly, gives 11% of the conductivity.", "The grains' walls are taken to scatter every phonon. The conductivity in grains includes 0.37 W/(m K) of tunnelling, which was calculated again with the walls' scattering added to the modes' widths. The values by axis within one grain include tunnelling.", "Tunnelling isn't calculated again for the mean values without four-phonon scattering and with one isotope of each element, but is held at 0.37 W/(m K).", "By the fitted force constants, the lowest optical mode at Γ is 78 cm⁻¹, with 72% of its kinetic energy on O (35% on O3 and 30% on O2) and 23% on Se; and the lowest mode of the waves that double the cell, at q = (0, 0, 1/2), is 47 cm⁻¹, with 41% of its kinetic energy on O (14% on O1 and 11% on O2), 38% on Se and 15% on Fe (15% on Fe2). A mode can be low because its atoms are heavy, so these shares needn't show which atom is held most loosely.", "A separate calculation of its harmonic spectrum, by frozen waves, found no imaginary mode at its own wavevectors.", "The remaining notes are on the crystal's structure and ground state.", "The crystal's relaxation moved far from the starting structure."]}, "run_times": {"this_property": ["Drawing of randomly displaced supercells: 3 s on 4 vCPUs (AMD EPYC).", "r²SCAN+U single point, 74 runs (spin-polarised): from 14 s (84 atoms, 4 k-points) to 83 s (140 atoms, 2×2×2 k-mesh) on 16 vCPUs, summing to 45 min.", "PBEsol+U single point, 2 runs (28 atoms, spin-polarised): 12 s (36 k-points) and 19 s (120 k-points) on 16 vCPUs.", "PBEsol+U relaxation (28 atoms, 36 k-points, spin-polarised, 5 steps): 20 s on 16 vCPUs (AMD EPYC).", "PBEsol+U single point with band energies, 3 runs (28 atoms, 120 k-points, spin-polarised): from 22 s (bands at 15 k-points) to 52 s (bands at 131 k-points) on 16 vCPUs (AMD EPYC), summing to 99 s.", "PBEsol+U DFPT permittivity and Born charges with their ground state (28 atoms, 48 k-points, further k-points of its own for the field's response, spin-polarised): 2.2 min on 16 vCPUs (AMD EPYC).", "phono3py and FourPhonon, phonon Boltzmann transport with three-phonon scattering and randomly sampled four-phonon processes, after a fit of force constants to given forces (14 atoms, 567 three-phonon q-points): 8.6 min on 16 vCPUs (Intel Xeon).", "Together these used 16 vCPU-hours."]}}